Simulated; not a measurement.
{"formula": "SrHfSi3O9", "space_group": "P-6c2", "property": "point defect", "of": {"defect": "Nb on Hf's site"}, "method": {"name": "DD-RSH-CAM supercell at one k-point, with the atoms held where r²SCAN left them after a search in PBEsol, and corrected for its size", "program": "VASP 6.6.1, with our DFT code for the band gap and the permittivities, and pydefect 0.10.1 for the correction", "known_error": "Seventeen donors' levels were 0.19 eV from measured ones on average, but the six deeper than 0.1 eV were 0.4 off and the worst 1.7."}, "notes": ["Where Nb has a partly filled d or f shell, its levels are less sure, since its structures and spins come from semilocal functionals, and a hybrid too can misplace such a shell.", "Each charge's spin was chosen at a k-point that splits degenerate levels, and in PBEsol unless another came close there, so a higher one may be the true one. Only the nearest neighbours are listed, so longer bonds may be left out.", "The remaining notes are on the crystal's structure and ground state.", "The gap in r²SCAN is typically 20 to 30% too narrow, by our tests."], "values": {"host_band_gap_eV": 8.94, "stable_charges": [1, 0, -1], "transition_levels": [{"charges": "+1/0", "above_valence_band_eV": 5.12, "below_conduction_band_eV": 3.82}, {"charges": "0/-1", "above_valence_band_eV": 6.61, "below_conduction_band_eV": 2.33}]}, "structure": {"cell": {"a": 6.622, "c": 10.036}, "sites": [["Sr", "2a", 0, 0, 0], ["Hf", "2c", "1/3", "2/3", 0], ["Si", "6k", 0.4333, 0.052, 0.25], ["O", "6k", 0.419, 0.2912, 0.25], ["O", "12l", 0.0877, 0.394, 0.1157]], "relaxed_in": "r²SCAN", "starting_structure": "a guess, made by putting other elements into another crystal's structure, and relaxing or resizing it with learned potentials"}, "ground_state": {"method": "r²SCAN", "program": "our DFT code", "energy_above_hull_meV_per_atom": 2, "magnetic_order": "none"}, "notes_on_the_results": {"notes": ["Charges from +1 to −3 were calculated, in a supercell of 84 atoms whose images lie 10.0 Å apart. There, at one mean-value k-point, away from Γ, VASP relaxed 18 defect structures with PBEsol, and then, with r²SCAN, the best at each charge that the defect held. A relaxation stops, often at its first step in the second functional, once it is predicted to gain under 4 meV more in the first or 8 meV in the second, and that gain is counted. One that runs out of steps may have up to 50 meV left. The size correction (after Kumagai and Oba) uses a static permittivity of 8.3.", "VASP then ran DD-RSH-CAM on five of the defect's structures and on the perfect cell, with the atoms held. Those are the states that were stable in r²SCAN or might become so, with any other spin that lay lowest in PBEsol but that neither of the two could hold, and the hybrid hasn't tested any other charge. The valence-band top is the perfect cell's highest level, moved by r²SCAN's step from its k-point to the true top, and the gap of 8.9 eV is DD-RSH-CAM's by our DFT code. These values leave out spin–orbit coupling, which hardly changes the ground state's gap. DD-RSH-CAM's share of exact exchange falls from 100% at short range to 36% at long range, which is the inverse of the crystal's electronic permittivity, and is half way between at 0.3 Å. Where a band edge is made of d levels whose shell isn't full, DD-RSH-CAM's gap can be far too wide: by 1 to 3 eV in the monoxides from MnO to NiO (Liu et al., 2020, J. Phys.: Condens. Matter 32, 015502). In our tests it is 0.7 eV too wide in TiO₂, whose shell is empty, and in LiCoO₂, whose cobalt has no moment, it is 6.5 eV where HSE06 gives 4.2.", "As the Fermi level rises through the gap, the defect's charge goes from +1 to 0, then −1. (+1/0) lies 5.12 eV above the valence-band top and 3.82 eV below the conduction-band bottom. (0/−1) lies 6.61 eV above the valence-band top and 2.33 eV below the conduction-band bottom.", "Counting from the valence-band top, the study from r²SCAN's energies, in HSE06's gap of 6.5 eV, has (+1/0) at 4.05 eV; (0/−1) at 5.29 eV. That puts (+1/0) 2.50 eV and (0/−1) 1.25 eV below HSE06's conduction-band bottom.", "At a charge of +1, it has 6 O at 2.00 Å, where Hf had 6 O at 2.08 Å. At a charge of 0, with one unpaired electron and 95% of the atoms' spin on one Nb, it has 6 O at 2.07 Å, where Hf had 6 O at 2.08 Å. At a charge of −1, with two unpaired electrons and 96% of the atoms' spin on one Nb, it has 6 O at 2.13 to 2.21 Å, where Hf had 6 O at 2.08 Å."]}, "run_times": {"this_property": ["Our DFT code, r²SCAN DFPT permittivity and Born charges with their ground state (28 atoms, 48 k-points, further k-points of its own for the field's response): 28 s on 16 vCPUs (Intel Xeon).", "Our DFT code, RPA@r²SCAN dielectric matrix at one q-point with its ground state (28 atoms, 4 k-points, 1,590 empty bands, 150 eV screening cutoff): 61 s on 16 vCPUs (Intel Xeon).", "Our DFT code, DD-RSH-CAM single point (28 atoms, 18 k-points): 58 s on 16 vCPUs (Intel Xeon).", "Our DFT code, DD-RSH-CAM's screened stand-in single point with band energies (28 atoms, 18 k-points, bands at 1 k-point): 87 s on 16 vCPUs (AMD EPYC).", "Our DFT code, r²SCAN single point (28 atoms, 48 k-points): 16 s on 4 vCPUs (Intel Xeon).", "Our DFT code, HSE06 single point with band energies (28 atoms, 18 k-points, bands at 1 k-point): 89 s on 16 vCPUs (Intel Xeon).", "Our DFT code, r²SCAN single point with band energies (28 atoms, 75 k-points, bands at 4 k-points): 23 s on 4 vCPUs (Intel Xeon).", "Our DFT code, r²SCAN DFPT Γ-point phonons, permittivity and Born charges with their ground state (28 atoms, 48 k-points, further k-points of its own for the field's response): 80 s on 16 vCPUs (AMD EPYC).", "pydefect, finite-size charge corrections, 23 runs: 2 to 3 s each on 4 vCPUs, summing to 56 s.", "Its runs, timed or not, include those on the perfect crystal, and the semilocal search for the defect's structures."]}}